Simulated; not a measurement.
{"formula": "TlY2CuTe4", "space_group": "Cmcm", "property": "Bader charges", "method": {"name": "r²SCAN+rVV10, with Bader's analysis of the density", "program": "our DFT code", "known_error": "In our tests on over 100 crystals, our DFT code's and VASP's mean charges of an element differed by 0.01 e in the median, and by about 0.3 e at most, in perchlorates, where our DFT code's match a calculation with all the electrons."}, "notes": ["Sites are numbered by element in the order of the structure's list, and are given only where an element's atoms differ by 0.05 e or more.", "A Bader charge is not an oxidation state: in a salt it's usually smaller, and in an alloy it also counts how the atoms share the space.", "Our own script averages the atoms' charges, and gives any maximum of the density on a bond between two like atoms of a non-metal or metalloid to those atoms.", "The values leave out spin–orbit coupling.", "The remaining notes are on the crystal's structure and ground state.", "r²SCAN+rVV10 puts Cu's and Ag's filled d levels too high, so such a compound's gap is typically 0.6 to 1.1 eV too narrow, and can close."], "values": {"mean_charges_e": {"Tl": 0.53, "Y": 1.85, "Cu": 0.17, "Te": -1.1}, "charges_of_unlike_sites_e": {"Te1": -1.29, "Te2": -0.92, "Te3": -1.1}, "mean_basin_volumes_Å3": {"Tl": 30.0, "Y": 16.4, "Cu": 16.0, "Te": 41.3}}, "structure": {"cell": {"a": 4.331, "b": 14.82, "c": 15.204}, "sites": [["Tl", "4c", 0, 0.1137, 0.25], ["Y", "8f", 0, 0.3647, 0.0658], ["Cu", "4c", 0, 0.8416, 0.25], ["Te", "4a", 0, 0, 0], ["Te", "4c", 0, 0.4406, 0.25], ["Te", "8f", 0, 0.2704, 0.6158]], "relaxed_in": "r²SCAN+rVV10", "starting_structure": "a calculated one from the Alexandria database"}, "ground_state": {"method": "r²SCAN+rVV10", "program": "our DFT code", "energy_above_hull_meV_per_atom": 11, "magnetic_order": "none"}, "run_times": {"this_property": ["Our DFT code, r²SCAN+rVV10 single point with Bader charges (16 atoms, 80 k-points): 16 s on 16 vCPUs (Intel Xeon)."]}}